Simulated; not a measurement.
{"series": "Ru(CH2CHCHCH2)(PhEt)* + O* → Ru(PhEt)* + CH2CHCHCH2O* (PhEt is ethylbenzene, C8H10) on Ru(0001)", "what_changes": "the layer that covers the face", "about": "These values are gathered from the members' own records, and the series may have further members that aren't given here. A pair of members is compared in the methods that have both. The methods disagree on it if two put it in opposite orders, each by more than any stated margin, and it's otherwise too close to tell if one is within that margin. Signs are counted likewise. A percentage is null where the mean size is within the margin. Agreement between methods doesn't show that they're right.", "quantities": [{"quantity": "the top above the reactants, in eV", "methods_and_checks": ["Plane-wave PAW DFT. rev-vdW-DF2 made the structures and vibrations, from starts that learned potentials proposed, and r²SCAN+rVV10, optB88-vdW and RPBE are single points on those structures. optB88-vdW is close kin to rev-vdW-DF2, so their agreement shows little. RPBE has no dispersion, so it binds large fragments too weakly, to the slab and to each other. A star marks what is adsorbed. Energies are electronic, with no zero-point energy unless they say so. PET-MAD ran with D3 dispersion. A covered cell keeps its whole layer, and no barrier to getting through that is counted. Against 15 barriers of small molecules on Ru, Rh, Ir and NiAl, derived from measurements (three are those of functionals that match molecular beams, one of them RPBE), the mean absolute error was 0.41 eV (46% of the mean size) in rev-vdW-DF2, 0.50 (55%) in r²SCAN+rVV10, 0.35 (39%) in optB88-vdW and 0.16 (18%) in RPBE. On average rev-vdW-DF2 put the 7 from the gas 0.56 eV (77%) too low, the 5 splittings on the surface 0.29 eV (31%) too low and the 3 recombinations 0.28 eV (22%) too high. In rev-vdW-DF2, 29 differences between them of over 0.2 eV (0.87 on average) were 58% off, and 86% had the right sign. So rev-vdW-DF2 missed our pass mark (0.2 eV and 25%, with differences under 50% off and 85% right in sign). RPBE met it. Trends between faces are barely tested. No measured case had a halogen, a precursor or a large ligand, or was on Mo or a silicide. That check is of clean faces. Among spectators only two values were checked, water's binding among O on Ru and CO's barrier to burning among O on Rh (with 0.44 of a layer, against the measured 0.5), and the mean absolute error was 0.18 eV (20% of the mean size) in rev-vdW-DF2, 0.33 (37%) in r²SCAN+rVV10, 0.18 (21%) in optB88-vdW and 0.27 (30%) in RPBE. These are too few for a pass."], "members": [{"member": "none", "note": "On the lowest proposed path DFT couldn't converge this step's saddle, so the barrier is only an estimate, which may be too high or too low.", "rev-vdW-DF2": 2.09, "r²SCAN+rVV10": 2.14, "optB88-vdW": 2.16, "RPBE": 2.47}, {"member": "O*, 8 in the cell, or 5.0 a nm²", "note": "On the lowest proposed path DFT couldn't converge this step's saddle, so the barrier is only an estimate, which may be too high or too low. Its own record lists doubts.", "r²SCAN+rVV10": 2.23, "optB88-vdW": 1.86, "RPBE": 1.59}, {"member": "O*, 12 in the cell, or 7.5 a nm²", "note": "On the lowest proposed path DFT couldn't converge this step's saddle, so the barrier is only an estimate, which may be too high or too low. Its own record lists doubts.", "r²SCAN+rVV10": 2.0, "optB88-vdW": 2.03, "RPBE": 1.72}]}]}